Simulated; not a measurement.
{"series": "CH3C(O)CHCHCHCH*, on the clean faces of conductors", "what_changes": "the face", "about": "These values are gathered from the members' own records, and the series may have further members that aren't given here. A pair of members is compared in the methods that have both. The methods disagree on it if two put it in opposite orders, each by more than any stated margin, and it's otherwise too close to tell if one is within that margin. Signs are counted likewise. A percentage is null where the mean size is within the margin. Agreement between methods doesn't show that they're right.", "quantities": [{"quantity": "the energy of 6 CH4(g) + H2O(g) → CH3C(O)CHCHCHCH* + 9.5 H2(g), in eV", "methods_and_checks": ["Plane-wave PAW DFT. rev-vdW-DF2 made the structures and vibrations, from starts that learned potentials proposed, and r²SCAN+rVV10, optB88-vdW and RPBE are single points on those structures. optB88-vdW is close kin to rev-vdW-DF2, so their agreement shows little, and RPBE has no dispersion, so it binds large fragments too weakly. A star marks what is adsorbed. Each fragment is alone in its cell on a clean face, where a film that grows is crowded and rough. Energies are electronic, with no zero-point energy unless they say so. Against 9 binding energies of H, O and small molecules on Ru, Rh and Ir, derived from measurements, the mean absolute error was 0.33 eV (29% of the mean size) in rev-vdW-DF2, 0.49 (43%) in r²SCAN+rVV10, 0.33 (29%) in optB88-vdW and 0.29 (25%) in RPBE. In rev-vdW-DF2, all of them were too strong. RPBE's error is mostly that of NH₃ and two alkanes, which it binds too weakly or not at all. In rev-vdW-DF2, 7 differences between them of over 0.2 eV (0.61 on average) were 25% off, and 100% had the right sign. So rev-vdW-DF2 missed our pass mark (0.2 eV and 25%, with differences under 50% off and 85% right in sign). Trends between faces are barely tested. No measured case had a halogen, a precursor or a large ligand, or was on Mo or a compound."], "members": [{"member": "Pt(111)", "rev-vdW-DF2": 5.32, "r²SCAN+rVV10": 5.7, "optB88-vdW": 5.31, "RPBE": 7.77}, {"member": "Rh(111)", "rev-vdW-DF2": 4.8, "r²SCAN+rVV10": 5.18, "optB88-vdW": 4.84, "RPBE": 7.57}, {"member": "Rh(211)", "rev-vdW-DF2": 4.53, "r²SCAN+rVV10": 4.98, "optB88-vdW": 4.54, "RPBE": 7.12}, {"member": "Ru(0001)", "rev-vdW-DF2": 4.26, "r²SCAN+rVV10": 4.66, "optB88-vdW": 4.38, "RPBE": 7.03}], "agreement": {"margin": 0.05, "all methods but RPBE": {"on_each_member's_sign": {"agree": 4, "disagree": 0}, "on_each_pair's_order": {"agree": 6, "disagree": 0}}, "all methods": {"on_each_member's_sign": {"agree": 4, "disagree": 0}, "on_each_pair's_order": {"agree": 6, "disagree": 0}}, "r²SCAN+rVV10 against rev-vdW-DF2": {"on_each_member's_sign": {"agree": 4, "disagree": 0}, "on_each_pair's_order": {"agree": 6, "disagree": 0}, "mean_difference": 0.403, "mean_absolute_difference_as_percent_of_the_mean_size": 8.5, "mean_absolute_difference_in_changes_between_members_as_percent_of_their_mean_size": 6.7}, "optB88-vdW against rev-vdW-DF2": {"on_each_member's_sign": {"agree": 4, "disagree": 0}, "on_each_pair's_order": {"agree": 6, "disagree": 0}, "mean_difference": 0.04, "mean_absolute_difference_as_percent_of_the_mean_size": 1.0, "mean_absolute_difference_in_changes_between_members_as_percent_of_their_mean_size": 12.2}, "RPBE against rev-vdW-DF2": {"on_each_member's_sign": {"agree": 4, "disagree": 0}, "on_each_pair's_order": {"agree": 6, "disagree": 0}, "mean_difference": 2.65, "mean_absolute_difference_as_percent_of_the_mean_size": 55.9, "mean_absolute_difference_in_changes_between_members_as_percent_of_their_mean_size": 33.0}}}]}